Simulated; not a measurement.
{"formula": "Sr2BiInS5", "space_group": "Cmc2_1", "property": "Bader charges", "method": {"name": "r²SCAN+rVV10, with Bader's analysis of the density", "program": "our DFT code", "known_error": "In our tests on over 100 crystals, our DFT code's and VASP's mean charges of an element differed by 0.01 e in the median, and by about 0.3 e at most, in perchlorates, where our DFT code's match a calculation with all the electrons."}, "notes": ["Sites are numbered by element in the order of the structure's list, and are given only where an element's atoms differ by 0.05 e or more.", "A Bader charge is not an oxidation state: in a salt it's usually smaller, and in an alloy it also counts how the atoms share the space.", "Our own script averages the atoms' charges, and gives any maximum of the density on a bond between two like atoms of a non-metal or metalloid to those atoms.", "The values leave out spin–orbit coupling.", "The remaining notes are on the crystal's structure and ground state.", "Without spin–orbit coupling, the gap in r²SCAN+rVV10 of a compound of Pb, Bi or Po can be far wider than the real one, as it is in PbTe and Bi₂Te₃.", "With spin–orbit coupling a gap in r²SCAN+rVV10 is usually too narrow, so it needn't be nearer the real one than the gap without."], "values": {"mean_charges_e": {"Sr": 1.56, "Bi": 1.33, "In": 1.29, "S": -1.15}, "charges_of_unlike_sites_e": {"S1": -1.0, "S2": -1.15, "S3": -1.13, "S4": -1.25, "S5": -1.21}, "mean_basin_volumes_Å3": {"Sr": 18.9, "Bi": 21.6, "In": 17.6, "S": 29.5}}, "structure": {"cell": {"a": 4.061, "b": 17.787, "c": 12.425}, "sites": [["Sr", "4a", 0, 0.1101, 0], ["Sr", "4a", 0, 0.1293, 0.3717], ["Bi", "4a", 0, 0.2174, 0.6603], ["In", "4a", 0, 0.4477, 0.2382], ["S", "4a", 0, 0.0448, 0.6244], ["S", "4a", 0, 0.2817, 0.0093], ["S", "4a", 0, 0.316, 0.3207], ["S", "4a", 0, 0.3634, 0.6824], ["S", "4a", 0, 0.4933, 0.9127]], "relaxed_in": "r²SCAN+rVV10", "starting_structure": "a calculated one from the Alexandria database"}, "ground_state": {"method": "r²SCAN+rVV10", "program": "our DFT code", "energy_above_hull_meV_per_atom": 0, "magnetic_order": "none"}, "run_times": {"this_property": ["Our DFT code, r²SCAN+rVV10 single point with Bader charges (18 atoms, 120 k-points): 20 s on 16 vCPUs (AMD EPYC)."]}}